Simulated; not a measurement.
{"material": "amorphous La₀.₉Ti₀.₁O₁.₅₅ on 4H-SiC", "family": "amorphous insulators on GaN and silicon carbide", "design": {"channel": "4H-SiC", "host": "La", "guest": "Ti", "share": 0.1, "nitrogen": 0}, "what": "one periodic stack of amorphous La₀.₉Ti₀.₁O₁.₅₅ and 4H-SiC(0001), with two interfaces", "formula": "La30Ti3C120H24O63Si120", "method": "Quenched from the melt with the learned potential PET-MAD, and partly relaxed in r²SCAN with the channel's inner planes held. The barriers use this stack's line-up, HSE06 edges for the channel, and dielectric-dependent PBE0 edges for the vibrating glass. The channel is two mirrored halves, whose backs are capped with hydrogen and face each other across a gap.", "check_against_measurements": {"summary": "Barriers for holes were compared with 18 photoemission values from three groups, mostly of simple oxides on GaN. A change of insulator within one group's values was 0.63 eV off, against 1.03 eV for predicting no change, but among the metal oxides alone it was hardly better than predicting no change. Barriers for electrons failed the same check (1.6 eV off, no better than no change), and oxynitrides, the interface's own dipole and the other properties are unchecked.", "properties": {"barrier for holes": {"bar": "missed, with an error in a change of 0.63 eV, where 0.5 was allowed and predicting no change gives 1.03", "least_change_taken_as_resolved": "0.65 eV"}}, "failed": {"barrier for electrons": "an error in a change of 1.63 eV, against a bar of 0.50 and 1.60 for predicting no change"}}, "known_limit": "Against 12 measured cases on GaN and SiC, ten of this method's conduction edges were within about 0.8 eV, as often high as low. MgO's was about 3 eV too low, and that of an oxide of Al and Ti 1.5 eV too high. So a change in the barrier for electrons between insulators was no better than predicting none.", "caveats": ["By our own rule, a cell is partly crystallised if its cations' strongest Bragg peak is over half a perfect crystal's. Glassy ones have 0.15 to 0.4 of it, and some lie between.", "The hybrid's gaps of these glasses can miss those of real films by about 2 eV either way. Silica's is 9.9 eV against a measured 8.9 (Afanas'ev and Stesmans, 2000), and MgO's barriers on GaN are 2.3 eV for holes and 0.1 for electrons, against a measured 1.2 and 2.8 (Supardan and colleagues, 2019)."], "quench_ps": 13.8, "partly_crystallised": false, "strongest_bragg_peak_of_the_cations": 0.303, "barriers_ev": {"electrons": 0.621, "holes": 1.357}, "r2scan_gap_at_one_k_point_ev": 1.786, "largest_force_left_ev_angstrom": 0.219, "structure_from_learned_potential": {"lattice_angstrom": [[9.228, 5.328, 0.0], [-9.228, 5.328, 0.0], [0.0, 0.0, 45.667]], "sites_fractional": [["Si", 0.9991, 0.5014, 0.6011], ["Si", 0.171, 0.8372, 0.6003], ["Si", 0.0042, 0.0014, 0.6006], ["Si", 0.1667, 0.3349, 0.6001], ["Si", 0.3323, 0.6671, 0.6003], ["Si", 0.3393, 0.1698, 0.6003], ["Si", 0.497, 0.5026, 0.6], ["Si", 0.6644, 0.8331, 0.6001], ["Si", 0.5008, 0.0004, 0.5946], ["Si", 0.6684, 0.3331, 0.6014], ["Si", 0.8338, 0.6694, 0.6026], ["Si", 0.832, 0.162, 0.6007], ["C", 0.1667, 0.6678, 0.5867], ["C", 0.3343, 0.0027, 0.5851], ["C", 0.1703, 0.1694, 0.587], ["C", 0.3308, 0.5009, 0.5857], ["C", 0.4981, 0.8315, 0.5854], ["C", 0.5032, 0.3366, 0.5867], ["C", 0.6671, 0.6674, 0.5868], ["C", 0.8347, 0.9985, 0.5863], ["C", 0.6694, 0.1684, 0.5857], ["C", 0.8329, 0.5017, 0.5874], ["C", 0.0015, 0.8336, 0.587], ["C", 0.9987, 0.3326, 0.5871], ["Si", 0.1662, 0.6665, 0.5453], ["Si", 0.3332, 0.0004, 0.5442], ["Si", 0.1673, 0.1673, 0.5453], ["Si", 0.3325, 0.5, 0.5448], ["Si", 0.4995, 0.8326, 0.5443], ["Si", 0.5008, 0.3342, 0.5453], ["Si", 0.6673, 0.6667, 0.5454], ["Si", 0.8338, 0.9996, 0.5452], ["Si", 0.6674, 0.1673, 0.5445], ["Si", 0.833, 0.5006, 0.5457], ["Si", 0.9996, 0.8328, 0.5456], ["Si", 0.9997, 0.3332, 0.5454], ["C", 0.1667, 0.5, 0.5313], ["C", 0.3333, 0.8333, 0.5313], ["C", 0.1667, 1.0, 0.5313], ["C", 0.3333, 0.3333, 0.5313], ["C", 0.5, 0.6667, 0.5313], ["C", 0.5, 0.1667, 0.5313], ["C", 0.6667, 0.5, 0.5313], ["C", 0.8333, 0.8333, 0.5313], ["C", 0.6667, 1.0, 0.5313], ["C", 0.8333, 0.3333, 0.5313], ["C", 0.0, 0.6667, 0.5313], ["C", 0.0, 0.1667, 0.5313], ["Si", 0.1667, 0.5, 0.4898], ["Si", 0.3333, 0.8333, 0.4898], ["Si", 0.1667, 1.0, 0.4898], ["Si", 0.3333, 0.3333, 0.4898], ["Si", 0.5, 0.6667, 0.4898], ["Si", 0.5, 0.1667, 0.4898], ["Si", 0.6667, 0.5, 0.4898], ["Si", 0.8333, 0.8333, 0.4898], ["Si", 0.6667, 1.0, 0.4898], ["Si", 0.8333, 0.3333, 0.4898], ["Si", 0.0, 0.6667, 0.4898], ["Si", 0.0, 0.1667, 0.4898], ["C", 0.1667, 0.6667, 0.476], ["C", 0.3333, 0.0, 0.476], ["C", 0.1667, 0.1667, 0.476], ["C", 0.3333, 0.5, 0.476], ["C", 0.5, 0.8333, 0.476], ["C", 0.5, 0.3333, 0.476], ["C", 0.6667, 0.6667, 0.476], ["C", 0.8333, 0.0, 0.476], ["C", 0.6667, 0.1667, 0.476], ["C", 0.8333, 0.5, 0.476], ["C", 0.0, 0.8333, 0.476], ["C", 0.0, 0.3333, 0.476], ["Si", 0.1667, 0.6667, 0.4347], ["Si", 0.3333, 0.0, 0.4347], ["Si", 0.1667, 0.1667, 0.4347], ["Si", 0.3333, 0.5, 0.4347], ["Si", 0.5, 0.8333, 0.4347], ["Si", 0.5, 0.3333, 0.4347], ["Si", 0.6667, 0.6667, 0.4347], ["Si", 0.8333, 0.0, 0.4347], ["Si", 0.6667, 0.1667, 0.4347], ["Si", 0.8333, 0.5, 0.4347], ["Si", 0.0, 0.8333, 0.4347], ["Si", 0.0, 0.3333, 0.4347], ["C", 1.0, 0.5, 0.421], ["C", 0.1667, 0.8333, 0.421], ["C", 0.0, 0.0, 0.421], ["C", 0.1667, 0.3333, 0.421], ["C", 0.3333, 0.6667, 0.421], ["C", 0.3333, 0.1667, 0.421], ["C", 0.5, 0.5, 0.421], ["C", 0.6667, 0.8333, 0.421], ["C", 0.5, 1.0, 0.421], ["C", 0.6667, 0.3333, 0.421], ["C", 0.8333, 0.6667, 0.421], ["C", 0.8333, 0.1667, 0.421], ["Si", 1.0, 0.5, 0.3795], ["Si", 0.1667, 0.8333, 0.3795], ["Si", 0.0, 0.0, 0.3795], ["Si", 0.1667, 0.3333, 0.3795], ["Si", 0.3333, 0.6667, 0.3795], ["Si", 0.3333, 0.1667, 0.3795], ["Si", 0.5, 0.5, 0.3795], ["Si", 0.6667, 0.8333, 0.3795], ["Si", 0.5, 1.0, 0.3795], ["Si", 0.6667, 0.3333, 0.3795], ["Si", 0.8333, 0.6667, 0.3795], ["Si", 0.8333, 0.1667, 0.3795], ["C", 0.1667, 0.6667, 0.3657], ["C", 0.3333, 0.0, 0.3657], ["C", 0.1667, 0.1667, 0.3657], ["C", 0.3333, 0.5, 0.3657], ["C", 0.5, 0.8333, 0.3657], ["C", 0.5, 0.3333, 0.3657], ["C", 0.6667, 0.6667, 0.3657], ["C", 0.8333, 0.0, 0.3657], ["C", 0.6667, 0.1667, 0.3657], ["C", 0.8333, 0.5, 0.3657], ["C", 0.0, 0.8333, 0.3657], ["C", 0.0, 0.3333, 0.3657], ["H", 0.1667, 0.6667, 0.3423], ["H", 0.3333, 0.0, 0.3423], ["H", 0.1667, 0.1667, 0.3423], ["H", 0.3333, 0.5, 0.3423], ["H", 0.5, 0.8333, 0.3423], ["H", 0.5, 0.3333, 0.3423], ["H", 0.6667, 0.6667, 0.3423], ["H", 0.8333, 0.0, 0.3423], ["H", 0.6667, 0.1667, 0.3423], ["H", 0.8333, 0.5, 0.3423], ["H", 0.0, 0.8333, 0.3423], ["H", 0.0, 0.3333, 0.3423], ["Si", 0.0082, 0.5006, 0.9986], ["Si", 0.1669, 0.833, 0.001], ["Si", 0.0041, 0.002, 0.9986], ["Si", 0.172, 0.3359, 0.9992], ["Si", 0.3336, 0.6664, 0.0072], ["Si", 0.3396, 0.1736, 0.9989], ["Si", 0.5045, 0.5097, 0.0007], ["Si", 0.6625, 0.8348, 0.9997], ["Si", 0.4958, 0.9983, 0.9979], ["Si", 0.6712, 0.3396, 0.9972], ["Si", 0.8369, 0.6729, 0.0001], ["Si", 0.837, 0.1692, 0.9978], ["C", 0.1657, 0.6667, 0.0154], ["C", 0.3344, 0.003, 0.0132], ["C", 0.1701, 0.1687, 0.013], ["C", 0.3346, 0.4993, 0.0156], ["C", 0.5004, 0.8375, 0.015], ["C", 0.5055, 0.3398, 0.0129], ["C", 0.6703, 0.6727, 0.0145], ["C", 0.8348, 0.0015, 0.0123], ["C", 0.6666, 0.1677, 0.0113], ["C", 0.8391, 0.503, 0.0121], ["C", 0.0029, 0.837, 0.0143], ["C", 0.003, 0.3336, 0.0131], ["Si", 0.1659, 0.6663, 0.0561], ["Si", 0.3338, 0.0011, 0.0547], ["Si", 0.167, 0.1667, 0.0546], ["Si", 0.3332, 0.4994, 0.0562], ["Si", 0.5003, 0.8345, 0.0559], ["Si", 0.5013, 0.3343, 0.0545], ["Si", 0.6676, 0.6679, 0.0553], ["Si", 0.8339, 0.0004, 0.0543], ["Si", 0.6665, 0.1669, 0.0538], ["Si", 0.8342, 0.5, 0.0542], ["Si", 0.0004, 0.8344, 0.0552], ["Si", 0.0001, 0.333, 0.0546], ["C", 0.1667, 0.5, 0.0688], ["C", 0.3333, 0.8333, 0.0688], ["C", 0.1667, 1.0, 0.0688], ["C", 0.3333, 0.3333, 0.0688], ["C", 0.5, 0.6667, 0.0688], ["C", 0.5, 0.1667, 0.0688], ["C", 0.6667, 0.5, 0.0688], ["C", 0.8333, 0.8333, 0.0688], ["C", 0.6667, 1.0, 0.0688], ["C", 0.8333, 0.3333, 0.0688], ["C", 0.0, 0.6667, 0.0688], ["C", 0.0, 0.1667, 0.0688], ["Si", 0.1667, 0.5, 0.1103], ["Si", 0.3333, 0.8333, 0.1103], ["Si", 0.1667, 1.0, 0.1103], ["Si", 0.3333, 0.3333, 0.1103], ["Si", 0.5, 0.6667, 0.1103], ["Si", 0.5, 0.1667, 0.1103], ["Si", 0.6667, 0.5, 0.1103], ["Si", 0.8333, 0.8333, 0.1103], ["Si", 0.6667, 1.0, 0.1103], ["Si", 0.8333, 0.3333, 0.1103], ["Si", 0.0, 0.6667, 0.1103], ["Si", 0.0, 0.1667, 0.1103], ["C", 0.1667, 0.6667, 0.1241], ["C", 0.3333, 0.0, 0.1241], ["C", 0.1667, 0.1667, 0.1241], ["C", 0.3333, 0.5, 0.1241], ["C", 0.5, 0.8333, 0.1241], ["C", 0.5, 0.3333, 0.1241], ["C", 0.6667, 0.6667, 0.1241], ["C", 0.8333, 0.0, 0.1241], ["C", 0.6667, 0.1667, 0.1241], ["C", 0.8333, 0.5, 0.1241], ["C", 0.0, 0.8333, 0.1241], ["C", 0.0, 0.3333, 0.1241], ["Si", 0.1667, 0.6667, 0.1654], ["Si", 0.3333, 0.0, 0.1654], ["Si", 0.1667, 0.1667, 0.1654], ["Si", 0.3333, 0.5, 0.1654], ["Si", 0.5, 0.8333, 0.1654], ["Si", 0.5, 0.3333, 0.1654], ["Si", 0.6667, 0.6667, 0.1654], ["Si", 0.8333, 0.0, 0.1654], ["Si", 0.6667, 0.1667, 0.1654], ["Si", 0.8333, 0.5, 0.1654], ["Si", 0.0, 0.8333, 0.1654], ["Si", 0.0, 0.3333, 0.1654], ["C", 1.0, 0.5, 0.1791], ["C", 0.1667, 0.8333, 0.1791], ["C", 0.0, 0.0, 0.1791], ["C", 0.1667, 0.3333, 0.1791], ["C", 0.3333, 0.6667, 0.1791], ["C", 0.3333, 0.1667, 0.1791], ["C", 0.5, 0.5, 0.1791], ["C", 0.6667, 0.8333, 0.1791], ["C", 0.5, 1.0, 0.1791], ["C", 0.6667, 0.3333, 0.1791], ["C", 0.8333, 0.6667, 0.1791], ["C", 0.8333, 0.1667, 0.1791], ["Si", 1.0, 0.5, 0.2205], ["Si", 0.1667, 0.8333, 0.2205], ["Si", 0.0, 0.0, 0.2205], ["Si", 0.1667, 0.3333, 0.2205], ["Si", 0.3333, 0.6667, 0.2205], ["Si", 0.3333, 0.1667, 0.2205], ["Si", 0.5, 0.5, 0.2205], ["Si", 0.6667, 0.8333, 0.2205], ["Si", 0.5, 1.0, 0.2205], ["Si", 0.6667, 0.3333, 0.2205], ["Si", 0.8333, 0.6667, 0.2205], ["Si", 0.8333, 0.1667, 0.2205], ["C", 0.1667, 0.6667, 0.2344], ["C", 0.3333, 0.0, 0.2344], ["C", 0.1667, 0.1667, 0.2344], ["C", 0.3333, 0.5, 0.2344], ["C", 0.5, 0.8333, 0.2344], ["C", 0.5, 0.3333, 0.2344], ["C", 0.6667, 0.6667, 0.2344], ["C", 0.8333, 0.0, 0.2344], ["C", 0.6667, 0.1667, 0.2344], ["C", 0.8333, 0.5, 0.2344], ["C", 0.0, 0.8333, 0.2344], ["C", 0.0, 0.3333, 0.2344], ["H", 0.1667, 0.6667, 0.2578], ["H", 0.3333, 0.0, 0.2578], ["H", 0.1667, 0.1667, 0.2578], ["H", 0.3333, 0.5, 0.2578], ["H", 0.5, 0.8333, 0.2578], ["H", 0.5, 0.3333, 0.2578], ["H", 0.6667, 0.6667, 0.2578], ["H", 0.8333, 0.0, 0.2578], ["H", 0.6667, 0.1667, 0.2578], ["H", 0.8333, 0.5, 0.2578], ["H", 0.0, 0.8333, 0.2578], ["H", 0.0, 0.3333, 0.2578], ["La", 0.2162, 0.8172, 0.8662], ["O", 0.6663, 0.3179, 0.6368], ["La", 0.9183, 0.5824, 0.9294], ["O", 0.1644, 0.5161, 0.6849], ["La", 0.915, 0.3124, 0.6733], ["O", 0.1911, 0.3498, 0.9641], ["La", 0.8205, 0.9028, 0.6684], ["O", 0.0146, 0.8733, 0.701], ["O", 0.0626, 0.7097, 0.7496], ["La", 0.3936, 0.4222, 0.7392], ["O", 0.459, 0.444, 0.7961], ["O", 0.7995, 0.0473, 0.9008], ["La", 0.756, 0.6299, 0.8633], ["O", 0.1369, 0.9548, 0.8374], ["La", 0.6644, 0.1628, 0.9296], ["O", 0.6495, 0.8345, 0.635], ["O", 0.9999, 0.8747, 0.8989], ["La", 0.2044, 0.1573, 0.6732], ["O", 0.9814, 0.626, 0.8525], ["O", 0.1674, 0.3253, 0.7629], ["O", 0.833, 0.6754, 0.6385], ["La", 0.4383, 0.3967, 0.9282], ["O", 0.2586, 0.2548, 0.8435], ["La", 0.8371, 0.698, 0.7338], ["O", 0.1651, 0.8145, 0.9658], ["O", 0.507, 0.4457, 0.8734], ["O", 0.3665, 0.6211, 0.7427], ["La", 0.5362, 0.8359, 0.723], ["La", 0.0318, 0.0722, 0.8663], ["O", 0.6642, 0.6938, 0.7013], ["O", 0.4297, 0.15, 0.8007], ["O", 0.3346, 0.6634, 0.6362], ["La", 0.6703, 0.2463, 0.7304], ["O", 0.3626, 0.4212, 0.6868], ["O", 0.2341, 0.1653, 0.7262], ["O", 0.0159, 0.0082, 0.636], ["O", 0.8407, 0.3627, 0.904], ["La", 0.9842, 0.1222, 0.7371], ["O", 0.3106, 0.519, 0.9128], ["O", 0.6782, 0.3483, 0.9612], ["O", 0.4793, 0.9776, 0.9621], ["O", 0.6355, 0.8326, 0.9647], ["Ti", 0.4638, 0.0013, 0.7939], ["O", 0.9986, 0.5038, 0.6366], ["La", 0.1942, 0.9918, 0.9319], ["La", 0.4899, 0.0522, 0.6617], ["O", 0.8199, 0.1491, 0.6359], ["O", 0.2974, 0.8426, 0.8025], ["O", 0.8408, 0.6867, 0.965], ["O", 0.7482, 0.8345, 0.8496], ["O", 0.845, 0.1757, 0.9619], ["La", 0.0423, 0.7489, 0.8018], ["O", 0.775, 0.665, 0.7948], ["La", 0.8, 0.8472, 0.9314], ["La", 0.7871, 0.9064, 0.799], ["Ti", 0.291, 0.5033, 0.6604], ["O", 0.8383, 0.5175, 0.6986], ["O", 0.0098, 0.9981, 0.9626], ["O", 0.0287, 0.9457, 0.7721], ["O", 0.3925, 0.7448, 0.8625], ["O", 0.1694, 0.3422, 0.6372], ["O", 0.7502, 0.9109, 0.7484], ["O", 0.6203, 0.0142, 0.8145], ["La", 0.2296, 0.9484, 0.7349], ["O", 0.5179, 0.2374, 0.6942], ["La", 0.3188, 0.4931, 0.8616], ["O", 0.7216, 0.6151, 0.911], ["O", 0.1991, 0.1954, 0.907], ["O", 0.4779, 0.5038, 0.6351], ["O", 0.0737, 0.3521, 0.8694], ["O", 0.9642, 0.1138, 0.8169], ["O", 0.0393, 0.5093, 0.963], ["La", 0.6117, 0.9436, 0.8643], ["O", 0.353, 0.1644, 0.6356], ["O", 0.6627, 0.0624, 0.6949], ["O", 0.685, 0.4037, 0.8282], ["La", 0.0468, 0.3026, 0.9235], ["O", 0.3504, 0.1833, 0.9632], ["Ti", 0.6351, 0.4705, 0.7943], ["La", 0.6274, 0.4755, 0.6698], ["La", 0.4566, 0.2308, 0.8522], ["O", 0.4919, 0.0079, 0.7536], ["O", 0.1804, 0.7382, 0.9124], ["La", 0.3251, 0.7023, 0.943], ["O", 0.4709, 0.0577, 0.8845], ["O", 0.9905, 0.1465, 0.6878], ["O", 0.1944, 0.8535, 0.6354], ["O", 0.6451, 0.4365, 0.7547], ["O", 0.317, 0.8817, 0.6954], ["O", 0.9105, 0.301, 0.7306], ["La", 0.1094, 0.5112, 0.7528], ["La", 0.0729, 0.6997, 0.6726], ["O", 0.5002, 0.5361, 0.9662], ["La", 0.916, 0.3884, 0.8419], ["La", 0.1951, 0.1695, 0.7979], ["O", 0.0208, 0.5076, 0.7998]]}, "structure_after_r2scan": {"lattice_angstrom": [[9.228, 5.328, 0.0], [-9.228, 5.328, 0.0], [0.0, 0.0, 45.667]], "sites_fractional": [["Si", 0.996, 0.496, 0.6014], ["Si", 0.1679, 0.8321, 0.6009], ["Si", 0.0028, 0.9976, 0.6005], ["Si", 0.1638, 0.3295, 0.6], ["Si", 0.3276, 0.6606, 0.601], ["Si", 0.3379, 0.1686, 0.6004], ["Si", 0.4954, 0.5004, 0.6001], ["Si", 0.6643, 0.8317, 0.6006], ["Si", 0.4983, 0.997, 0.5897], ["Si", 0.6653, 0.3297, 0.6007], ["Si", 0.8307, 0.6647, 0.6023], ["Si", 0.8301, 0.1588, 0.6005], ["C", 0.1642, 0.6639, 0.587], ["C", 0.332, 0.9993, 0.5854], ["C", 0.1685, 0.1656, 0.5868], ["C", 0.3288, 0.4972, 0.5859], ["C", 0.4956, 0.8281, 0.5862], ["C", 0.5013, 0.3349, 0.5865], ["C", 0.6649, 0.6656, 0.5869], ["C", 0.8336, 0.9962, 0.5865], ["C", 0.6665, 0.1643, 0.5854], ["C", 0.8312, 0.4979, 0.5873], ["C", 0.9999, 0.8299, 0.5871], ["C", 0.9966, 0.3291, 0.5871], ["Si", 0.1653, 0.6653, 0.5456], ["Si", 0.3321, 1.0, 0.5438], ["Si", 0.1671, 0.1671, 0.5453], ["Si", 0.3318, 0.4991, 0.545], ["Si", 0.499, 0.8312, 0.544], ["Si", 0.5005, 0.3345, 0.5453], ["Si", 0.6673, 0.6665, 0.5456], ["Si", 0.8342, 0.9991, 0.5454], ["Si", 0.6676, 0.1674, 0.5438], ["Si", 0.8328, 0.5004, 0.5458], ["Si", 0.9992, 0.8316, 0.5457], ["Si", 0.9998, 0.3325, 0.5455], ["C", 0.1667, 0.5, 0.5313], ["C", 0.3333, 0.8333, 0.5313], ["C", 0.1667, 1.0, 0.5313], ["C", 0.3333, 0.3333, 0.5313], ["C", 0.5, 0.6667, 0.5313], ["C", 0.5, 0.1667, 0.5313], ["C", 0.6667, 0.5, 0.5313], ["C", 0.8333, 0.8333, 0.5313], ["C", 0.6667, 1.0, 0.5313], ["C", 0.8333, 0.3333, 0.5313], ["C", 0.0, 0.6667, 0.5313], ["C", 0.0, 0.1667, 0.5313], ["Si", 0.1667, 0.5, 0.4898], ["Si", 0.3333, 0.8333, 0.4898], ["Si", 0.1667, 1.0, 0.4898], ["Si", 0.3333, 0.3333, 0.4898], ["Si", 0.5, 0.6667, 0.4898], ["Si", 0.5, 0.1667, 0.4898], ["Si", 0.6667, 0.5, 0.4898], ["Si", 0.8333, 0.8333, 0.4898], ["Si", 0.6667, 1.0, 0.4898], ["Si", 0.8333, 0.3333, 0.4898], ["Si", 0.0, 0.6667, 0.4898], ["Si", 0.0, 0.1667, 0.4898], ["C", 0.1667, 0.6667, 0.476], ["C", 0.3333, 0.0, 0.476], ["C", 0.1667, 0.1667, 0.476], ["C", 0.3333, 0.5, 0.476], ["C", 0.5, 0.8333, 0.476], ["C", 0.5, 0.3333, 0.476], ["C", 0.6667, 0.6667, 0.476], ["C", 0.8333, 0.0, 0.476], ["C", 0.6667, 0.1667, 0.476], ["C", 0.8333, 0.5, 0.476], ["C", 0.0, 0.8333, 0.476], ["C", 0.0, 0.3333, 0.476], ["Si", 0.1667, 0.6667, 0.4347], ["Si", 0.3333, 0.0, 0.4347], ["Si", 0.1667, 0.1667, 0.4347], ["Si", 0.3333, 0.5, 0.4347], ["Si", 0.5, 0.8333, 0.4347], ["Si", 0.5, 0.3333, 0.4347], ["Si", 0.6667, 0.6667, 0.4347], ["Si", 0.8333, 0.0, 0.4347], ["Si", 0.6667, 0.1667, 0.4347], ["Si", 0.8333, 0.5, 0.4347], ["Si", 0.0, 0.8333, 0.4347], ["Si", 0.0, 0.3333, 0.4347], ["C", 1.0, 0.5, 0.421], ["C", 0.1667, 0.8333, 0.421], ["C", 0.0, 0.0, 0.421], ["C", 0.1667, 0.3333, 0.421], ["C", 0.3333, 0.6667, 0.421], ["C", 0.3333, 0.1667, 0.421], ["C", 0.5, 0.5, 0.421], ["C", 0.6667, 0.8333, 0.421], ["C", 0.5, 1.0, 0.421], ["C", 0.6667, 0.3333, 0.421], ["C", 0.8333, 0.6667, 0.421], ["C", 0.8333, 0.1667, 0.421], ["Si", 1.0, 0.5, 0.3795], ["Si", 0.1667, 0.8333, 0.3795], ["Si", 0.0, 0.0, 0.3795], ["Si", 0.1667, 0.3333, 0.3795], ["Si", 0.3333, 0.6667, 0.3795], ["Si", 0.3333, 0.1667, 0.3795], ["Si", 0.5, 0.5, 0.3795], ["Si", 0.6667, 0.8333, 0.3795], ["Si", 0.5, 1.0, 0.3795], ["Si", 0.6667, 0.3333, 0.3795], ["Si", 0.8333, 0.6667, 0.3795], ["Si", 0.8333, 0.1667, 0.3795], ["C", 0.1667, 0.6667, 0.3657], ["C", 0.3333, 0.0, 0.3657], ["C", 0.1667, 0.1667, 0.3657], ["C", 0.3333, 0.5, 0.3657], ["C", 0.5, 0.8333, 0.3657], ["C", 0.5, 0.3333, 0.3657], ["C", 0.6667, 0.6667, 0.3657], ["C", 0.8333, 0.0, 0.3657], ["C", 0.6667, 0.1667, 0.3657], ["C", 0.8333, 0.5, 0.3657], ["C", 0.0, 0.8333, 0.3657], ["C", 0.0, 0.3333, 0.3657], ["H", 0.1667, 0.6667, 0.3423], ["H", 0.3333, 0.0, 0.3423], ["H", 0.1667, 0.1667, 0.3423], ["H", 0.3333, 0.5, 0.3423], ["H", 0.5, 0.8333, 0.3423], ["H", 0.5, 0.3333, 0.3423], ["H", 0.6667, 0.6667, 0.3423], ["H", 0.8333, 0.0, 0.3423], ["H", 0.6667, 0.1667, 0.3423], ["H", 0.8333, 0.5, 0.3423], ["H", 0.0, 0.8333, 0.3423], ["H", 0.0, 0.3333, 0.3423], ["Si", 0.0008, 0.4966, 0.0002], ["Si", 0.1663, 0.8325, 0.0006], ["Si", 0.003, 0.0024, 0.9979], ["Si", 0.1672, 0.3363, 0.0006], ["Si", 0.3358, 0.6692, 0.0118], ["Si", 0.3362, 0.1724, 0.9988], ["Si", 0.5038, 0.5092, 0.0001], ["Si", 0.6659, 0.8356, 0.9996], ["Si", 0.4938, 0.9996, 0.9981], ["Si", 0.6681, 0.336, 0.997], ["Si", 0.836, 0.6702, 0.9999], ["Si", 0.8353, 0.1677, 0.9983], ["C", 0.1661, 0.6657, 0.0151], ["C", 0.3322, 0.0026, 0.0134], ["C", 0.1682, 0.1692, 0.0129], ["C", 0.3345, 0.5012, 0.0154], ["C", 0.5012, 0.838, 0.0145], ["C", 0.5031, 0.3388, 0.0124], ["C", 0.6696, 0.6713, 0.0141], ["C", 0.8352, 0.0015, 0.0127], ["C", 0.6656, 0.1667, 0.0116], ["C", 0.8349, 0.5008, 0.0127], ["C", 0.002, 0.8364, 0.0136], ["C", 0.9994, 0.3321, 0.0142], ["Si", 0.1652, 0.6662, 0.0566], ["Si", 0.3332, 0.0015, 0.0546], ["Si", 0.1661, 0.1662, 0.0544], ["Si", 0.3333, 0.4987, 0.0567], ["Si", 0.5016, 0.8356, 0.0563], ["Si", 0.5014, 0.3343, 0.0542], ["Si", 0.668, 0.6676, 0.0549], ["Si", 0.8344, 0.0002, 0.0542], ["Si", 0.6661, 0.167, 0.0538], ["Si", 0.8327, 0.4991, 0.0544], ["Si", 0.0003, 0.8349, 0.0547], ["Si", 0.9987, 0.3319, 0.055], ["C", 0.1667, 0.5, 0.0688], ["C", 0.3333, 0.8333, 0.0688], ["C", 0.1667, 1.0, 0.0688], ["C", 0.3333, 0.3333, 0.0688], ["C", 0.5, 0.6667, 0.0688], ["C", 0.5, 0.1667, 0.0688], ["C", 0.6667, 0.5, 0.0688], ["C", 0.8333, 0.8333, 0.0688], ["C", 0.6667, 1.0, 0.0688], ["C", 0.8333, 0.3333, 0.0688], ["C", 0.0, 0.6667, 0.0688], ["C", 0.0, 0.1667, 0.0688], ["Si", 0.1667, 0.5, 0.1103], ["Si", 0.3333, 0.8333, 0.1103], ["Si", 0.1667, 1.0, 0.1103], ["Si", 0.3333, 0.3333, 0.1103], ["Si", 0.5, 0.6667, 0.1103], ["Si", 0.5, 0.1667, 0.1103], ["Si", 0.6667, 0.5, 0.1103], ["Si", 0.8333, 0.8333, 0.1103], ["Si", 0.6667, 1.0, 0.1103], ["Si", 0.8333, 0.3333, 0.1103], ["Si", 0.0, 0.6667, 0.1103], ["Si", 0.0, 0.1667, 0.1103], ["C", 0.1667, 0.6667, 0.1241], ["C", 0.3333, 0.0, 0.1241], ["C", 0.1667, 0.1667, 0.1241], ["C", 0.3333, 0.5, 0.1241], ["C", 0.5, 0.8333, 0.1241], ["C", 0.5, 0.3333, 0.1241], ["C", 0.6667, 0.6667, 0.1241], ["C", 0.8333, 0.0, 0.1241], ["C", 0.6667, 0.1667, 0.1241], ["C", 0.8333, 0.5, 0.1241], ["C", 0.0, 0.8333, 0.1241], ["C", 0.0, 0.3333, 0.1241], ["Si", 0.1667, 0.6667, 0.1654], ["Si", 0.3333, 0.0, 0.1654], ["Si", 0.1667, 0.1667, 0.1654], ["Si", 0.3333, 0.5, 0.1654], ["Si", 0.5, 0.8333, 0.1654], ["Si", 0.5, 0.3333, 0.1654], ["Si", 0.6667, 0.6667, 0.1654], ["Si", 0.8333, 0.0, 0.1654], ["Si", 0.6667, 0.1667, 0.1654], ["Si", 0.8333, 0.5, 0.1654], ["Si", 0.0, 0.8333, 0.1654], ["Si", 0.0, 0.3333, 0.1654], ["C", 1.0, 0.5, 0.1791], ["C", 0.1667, 0.8333, 0.1791], ["C", 0.0, 0.0, 0.1791], ["C", 0.1667, 0.3333, 0.1791], ["C", 0.3333, 0.6667, 0.1791], ["C", 0.3333, 0.1667, 0.1791], ["C", 0.5, 0.5, 0.1791], ["C", 0.6667, 0.8333, 0.1791], ["C", 0.5, 1.0, 0.1791], ["C", 0.6667, 0.3333, 0.1791], ["C", 0.8333, 0.6667, 0.1791], ["C", 0.8333, 0.1667, 0.1791], ["Si", 1.0, 0.5, 0.2205], ["Si", 0.1667, 0.8333, 0.2205], ["Si", 0.0, 0.0, 0.2205], ["Si", 0.1667, 0.3333, 0.2205], ["Si", 0.3333, 0.6667, 0.2205], ["Si", 0.3333, 0.1667, 0.2205], ["Si", 0.5, 0.5, 0.2205], ["Si", 0.6667, 0.8333, 0.2205], ["Si", 0.5, 1.0, 0.2205], ["Si", 0.6667, 0.3333, 0.2205], ["Si", 0.8333, 0.6667, 0.2205], ["Si", 0.8333, 0.1667, 0.2205], ["C", 0.1667, 0.6667, 0.2344], ["C", 0.3333, 0.0, 0.2344], ["C", 0.1667, 0.1667, 0.2344], ["C", 0.3333, 0.5, 0.2344], ["C", 0.5, 0.8333, 0.2344], ["C", 0.5, 0.3333, 0.2344], ["C", 0.6667, 0.6667, 0.2344], ["C", 0.8333, 0.0, 0.2344], ["C", 0.6667, 0.1667, 0.2344], ["C", 0.8333, 0.5, 0.2344], ["C", 0.0, 0.8333, 0.2344], ["C", 0.0, 0.3333, 0.2344], ["H", 0.1667, 0.6667, 0.2578], ["H", 0.3333, 0.0, 0.2578], ["H", 0.1667, 0.1667, 0.2578], ["H", 0.3333, 0.5, 0.2578], ["H", 0.5, 0.8333, 0.2578], ["H", 0.5, 0.3333, 0.2578], ["H", 0.6667, 0.6667, 0.2578], ["H", 0.8333, 0.0, 0.2578], ["H", 0.6667, 0.1667, 0.2578], ["H", 0.8333, 0.5, 0.2578], ["H", 0.0, 0.8333, 0.2578], ["H", 0.0, 0.3333, 0.2578], ["La", 0.1883, 0.7753, 0.8701], ["O", 0.6597, 0.3065, 0.6358], ["La", 0.888, 0.5424, 0.9287], ["O", 0.1708, 0.4985, 0.6847], ["La", 0.9267, 0.2928, 0.6738], ["O", 0.1844, 0.3626, 0.9655], ["La", 0.8205, 0.8689, 0.6679], ["O", 0.0151, 0.8387, 0.6999], ["O", 0.0447, 0.6631, 0.7484], ["La", 0.3853, 0.3899, 0.7397], ["O", 0.4447, 0.4105, 0.7971], ["O", 0.7736, 0.013, 0.9029], ["La", 0.7285, 0.5844, 0.862], ["O", 0.1305, 0.9164, 0.8371], ["La", 0.6562, 0.131, 0.9294], ["O", 0.648, 0.835, 0.6355], ["O", 0.0065, 0.848, 0.9007], ["La", 0.204, 0.1244, 0.6745], ["O", 0.9561, 0.593, 0.8542], ["O", 0.1609, 0.2899, 0.7646], ["O", 0.8241, 0.666, 0.6382], ["La", 0.4593, 0.3881, 0.9278], ["O", 0.2396, 0.2139, 0.8424], ["La", 0.8302, 0.663, 0.7334], ["O", 0.164, 0.807, 0.9658], ["O", 0.4848, 0.4079, 0.8736], ["O", 0.364, 0.5948, 0.7434], ["La", 0.5278, 0.8081, 0.7216], ["La", 0.0144, 0.0282, 0.8642], ["O", 0.6598, 0.6661, 0.7001], ["O", 0.4376, 0.1352, 0.8011], ["O", 0.3266, 0.6513, 0.6368], ["La", 0.6742, 0.2325, 0.7284], ["O", 0.3556, 0.3892, 0.6863], ["O", 0.2286, 0.1272, 0.729], ["O", 0.0138, 0.9997, 0.6359], ["O", 0.7627, 0.3327, 0.8961], ["La", 0.9742, 0.0902, 0.7378], ["O", 0.2996, 0.4763, 0.9127], ["O", 0.6728, 0.3386, 0.9608], ["O", 0.4762, 0.9828, 0.9627], ["O", 0.6478, 0.8391, 0.9647], ["Ti", 0.4603, 0.9812, 0.7915], ["O", 0.9944, 0.4927, 0.6369], ["La", 0.2141, 0.9783, 0.9314], ["La", 0.503, 0.0405, 0.661], ["O", 0.8094, 0.1453, 0.6355], ["O", 0.2772, 0.8356, 0.7895], ["O", 0.8384, 0.6749, 0.9646], ["O", 0.7387, 0.8059, 0.8515], ["O", 0.8463, 0.1751, 0.9625], ["La", 0.0237, 0.7072, 0.8023], ["O", 0.755, 0.6207, 0.7988], ["La", 0.7963, 0.8244, 0.9312], ["La", 0.7682, 0.8619, 0.7985], ["Ti", 0.2967, 0.4849, 0.6598], ["O", 0.8173, 0.472, 0.6991], ["O", 0.0091, 0.0041, 0.9616], ["O", 0.0048, 0.8934, 0.7719], ["O", 0.3617, 0.6989, 0.861], ["O", 0.1645, 0.3296, 0.637], ["O", 0.7392, 0.8796, 0.748], ["O", 0.5918, 0.9632, 0.8157], ["La", 0.225, 0.9074, 0.7365], ["O", 0.5045, 0.2054, 0.6924], ["La", 0.286, 0.4417, 0.8619], ["O", 0.6995, 0.59, 0.9114], ["O", 0.2011, 0.1639, 0.9057], ["O", 0.4759, 0.5005, 0.6354], ["O", 0.0397, 0.2938, 0.8733], ["O", 0.9536, 0.0639, 0.8155], ["O", 0.0233, 0.501, 0.9649], ["La", 0.5836, 0.892, 0.8648], ["O", 0.3537, 0.1618, 0.6354], ["O", 0.6642, 0.0483, 0.6941], ["O", 0.6651, 0.3622, 0.8302], ["La", 0.0475, 0.2345, 0.926], ["O", 0.3419, 0.179, 0.9631], ["Ti", 0.6137, 0.4239, 0.7952], ["La", 0.6173, 0.449, 0.6693], ["La", 0.4367, 0.1899, 0.8545], ["O", 0.5058, 0.9981, 0.7526], ["O", 0.1407, 0.6549, 0.9129], ["La", 0.2724, 0.6202, 0.9452], ["O", 0.4239, 0.0064, 0.889], ["O", 0.9887, 0.1161, 0.6886], ["O", 0.1944, 0.849, 0.636], ["O", 0.6288, 0.4064, 0.7548], ["O", 0.327, 0.8561, 0.6957], ["O", 0.9146, 0.2779, 0.7315], ["La", 0.1074, 0.479, 0.7569], ["La", 0.0911, 0.682, 0.6724], ["O", 0.4931, 0.5327, 0.9655], ["La", 0.8868, 0.353, 0.8466], ["La", 0.1861, 0.1214, 0.7967], ["O", 0.0123, 0.476, 0.8033]]}, "definitions": "The barrier for holes is the channel's valence edge less the insulator's, and that for electrons is the insulator's conduction edge less the channel's. By our own rule, the glass's valence edge passes over one filled level for every 20 anions, which in oxides usually puts it 0.2 to 0.7 eV under the highest, and with nitrogen can put it further. Its conduction edge passes over up to as many empty levels that are spread over fewer than ten atoms.", "run_times": ["r²SCAN and HSE06 on the channel's crystal (8 atoms): 8 s on 16 vCPUs (Intel Xeon).", "melt, quench and vibrations of the glass with PET-MAD, 6 runs (92 atoms): 1,781 to 1,910 s each on 4 vCPUs (AMD EPYC).", "r²SCAN relaxation of the glass in the DFT code, 6 runs (92 atoms): 167 to 620 s each on 16 vCPUs (AMD EPYC).", "levels of the glass in the DFT code, once with HSE06 and twice with dielectric-dependent PBE0, 6 runs (92 atoms): 241 to 458 s each on 16 vCPUs (AMD EPYC, Intel Xeon).", "melt and quench of the insulator on the channel with PET-MAD, 10 runs (264 atoms): 790 to 2,253 s each on 16 vCPUs (AMD EPYC, Intel Xeon).", "r²SCAN relaxation of the stack in the DFT code, 10 runs (360 atoms): 262 to 537 s each on 16 vCPUs (Intel Xeon)."]}